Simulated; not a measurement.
{"formula": "SrMg3SiN4", "space_group": "I4_1/a", "property": "point defect", "of": {"defect": "Mg on Sr's site"}, "method": {"name": "DD-RSH-CAM supercell at one k-point, with the atoms held where r²SCAN left them after a search in PBEsol, and corrected for its size", "program": "VASP 6.6.1, with our DFT code for the band gap and the permittivities, and pydefect 0.10.1 for the correction"}, "notes": ["Charges from +2 to −2 were calculated, in a supercell of 72 atoms whose images lie 10.6 Å apart. There, at one mean-value k-point, away from Γ, VASP relaxed 18 defect structures with PBEsol, and then, with r²SCAN, the best at each charge that the defect held. A relaxation stops, often at its first step in the second functional, once it is predicted to gain under 4 meV more in the first or 8 meV in the second, and that gain is counted. One that runs out of steps may have up to 50 meV left. The size correction (after Kumagai and Oba) uses a static permittivity of 16.7 to 17.1 by axis.", "VASP then ran DD-RSH-CAM on four of the defect's structures and on the perfect cell, with the atoms held. Those are the states that were stable in r²SCAN or might become so, and the hybrid hasn't tested any other charge. The valence-band top is the perfect cell's highest level, moved by r²SCAN's step from its k-point to the true top, and the gap of 4.4 eV is DD-RSH-CAM's by our DFT code. DD-RSH-CAM's share of exact exchange falls from 100% at short range to 22% at long range, which is the inverse of the crystal's electronic permittivity, and is half way between at 0.4 Å.", "An electron that might trap itself beside it wasn't sought. This Mg has its usual valence at a charge of 0, so at −2 the last electrons may be trapped on the host's atoms beside it. Only the nearest neighbours are listed, so longer bonds may be left out.", "The remaining notes are on the crystal's structure and ground state.", "The gap in r²SCAN is typically 20 to 30% too narrow, by our tests."], "caution": "Some of these results are doubtful; see the notes after them.", "structure": {"origin_choice": 2, "cell": {"a": 11.519, "c": 13.543}, "sites": [["Sr", "16f", 0.2393, 0.0113, 0.3248], ["Mg", "16f", 0.0032, 0.3898, 0.8204], ["Mg", "16f", 0.0213, 0.4104, 0.5604], ["Mg", "16f", 0.0264, 0.4044, 0.0621], ["Si", "16f", 0.0358, 0.427, 0.3064], ["N", "16f", 0.0436, 0.096, 0.4171], ["N", "16f", 0.0531, 0.0767, 0.2001], ["N", "16f", 0.0804, 0.0749, 0.6856], ["N", "16f", 0.0934, 0.086, 0.9485]], "relaxed_in": "r²SCAN", "starting_structure": "a measured one from the Crystallography Open Database"}, "values": {"host_band_gap_eV": 4.41, "stable_charges": null, "transition_levels": [{"charges": "+1/0", "above_valence_band_eV": null, "below_conduction_band_eV": null}, {"charges": "0/-1", "above_valence_band_eV": 3.91, "below_conduction_band_eV": 0.5}, {"charges": "-1/-2", "above_valence_band_eV": 4.24, "below_conduction_band_eV": 0.17}]}, "ground_state": {"method": "r²SCAN", "program": "our DFT code", "energy_above_hull_meV_per_atom": 0, "magnetic_order": "none"}, "notes_on_the_results": {"notes": ["The study in r²SCAN has these doubts. A hole traps itself beside it by 0.30 eV, and in the perfect crystal by perhaps 0.16 eV, so the defect hardly binds it, and the energy and levels at a charge of +1 aren't counted. The hybrid ran only on its structures, so a level beside a charge of +1 isn't settled here either.", "As the Fermi level rises through the gap, the defect's charge seems to go from +1 to 0, then −1, then −2. (+1/0) isn't settled, and came out 0.66 eV above the valence-band top and 3.75 eV below the conduction-band bottom. (0/−1) lies 3.91 eV above the valence-band top and 0.50 eV below the conduction-band bottom. (−1/−2) lies 4.24 eV above the valence-band top and 0.17 eV below the conduction-band bottom.", "Counting from the valence-band top, the study from r²SCAN's energies, in HSE06's gap of 3.8 eV, has (+1/0) at 0.30 eV; (0/−1) at 3.59 eV. That puts (+1/0) 3.46 eV and (0/−1) 0.17 eV below HSE06's conduction-band bottom. That study's energy at a charge of +1 isn't plain r²SCAN's, whose self-interaction tends to spread a carrier. The trapped hole's energy is taken from its orbital, as calculated in the same structure without that carrier. Not all of that study's levels are settled.", "At a charge of 0, it has 5 N at 2.26 to 2.75 Å, 1 Mg at 2.95 Å and 1 Si at 3.16 Å, where Sr had 7 N at 2.64 to 2.97 Å, 1 Mg at 3.17 Å and 2 Si at 3.21 Å (of which 1 Si is now 3.51 Å away and 2 N are now 3.10 to 3.54 Å away), and lies 0.6 Å off the site. At a charge of −1, with one unpaired electron and 32% of the atoms' spin on one Mg, it has 4 N at 2.26 to 2.87 Å, 1 Mg at 2.82 Å and 1 Si at 2.95 Å, where Sr had 7 N at 2.64 to 2.97 Å, 1 Mg at 3.17 Å and 2 Si at 3.21 Å (of which 1 Si is now 3.63 Å away and 3 N are now 3.11 to 3.47 Å away), and lies 0.5 Å off the site. At a charge of +1, with one unpaired electron and 58% of the atoms' spin on one N, it has 5 N at 2.33 to 2.80 Å, 1 Mg at 2.99 Å and 1 Si at 3.02 Å, where Sr had 7 N at 2.64 to 2.97 Å, 1 Mg at 3.17 Å and 2 Si at 3.21 Å (of which 1 Si is now 3.49 Å away and 2 N are now 3.40 to 3.53 Å away), and lies 0.7 Å off the site. At a charge of −2, it has 3 N at 2.33 to 3.10 Å, 2 Si at 2.80 to 3.40 Å and 1 Mg at 2.94 Å, where Sr had 7 N at 2.64 to 2.97 Å, 1 Mg at 3.17 Å and 2 Si at 3.21 Å (of which 4 N are now 3.11 to 3.39 Å away), and lies 0.4 Å off the site.", "At a charge of +1, DD-RSH-CAM leaves a force of 0.8 eV/Å, net of any in the perfect cell, on an atom, so that state might gain up to some tenths of an eV by relaxing. With self-interaction taken out, the study in r²SCAN traps a hole 0.30 eV from the valence-band top, at a charge of +1. Methods can differ by half an eV or more on such a carrier, even on one structure.", "That near the conduction-band bottom, and at so high a charge, (−1/−2) may not lie in the gap at all, given the error of the correction for the cell's size."], "on_the_method": {"known_error": "This sort of defect wasn't checked systematically, but donors' levels deeper than 0.1 eV were 0.4 eV from measured ones on average, and anion vacancies' 0.2 eV."}}, "run_times": {"this_property": ["Our DFT code, r²SCAN DFPT permittivity and Born charges with their ground state (72 atoms, 16 k-points, further k-points of its own for the field's response): 1.7 min on 16 vCPUs (AMD EPYC).", "Our DFT code, RPA@r²SCAN dielectric matrix at one q-point with its ground state (72 atoms, 1 k-point, 3,748 empty bands, 100 eV screening cutoff): 5.4 min on 16 vCPUs (Intel Xeon).", "Our DFT code, DD-RSH-CAM single point (72 atoms, 2×2×2 k-mesh): 2.1 min on 32 vCPUs (AMD EPYC).", "Our DFT code, DD-RSH-CAM's screened stand-in single point with band energies (72 atoms, 2×2×2 k-mesh, bands at 2 k-points): 4.5 min on 32 vCPUs (AMD EPYC).", "Our DFT code, r²SCAN single point (72 atoms, 16 k-points): 28 s on 4 vCPUs (Intel Xeon 6975P-C).", "Our DFT code, HSE06 single point with band energies (72 atoms, 2×2×2 k-mesh, bands at 2 k-points): 3.5 min on 32 vCPUs (AMD EPYC).", "Our DFT code, r²SCAN single point with band energies (72 atoms, 3×3×3 k-mesh, bands at 4 k-points): 13 s on 16 vCPUs (AMD EPYC).", "Our DFT code, r²SCAN DFPT Γ-point phonons, permittivity and Born charges with their ground state (72 atoms, 16 k-points, further k-points of its own for the field's response): 5.7 min on 16 vCPUs (AMD EPYC).", "pydefect, finite-size charge corrections, 27 runs: 2 to 4 s each on 4 vCPUs (AMD EPYC), summing to 66 s.", "Its runs, timed or not, include those on the perfect crystal, and the semilocal search for the defect's structures."]}}